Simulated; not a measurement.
{"formula": "Mn2MoAl", "space_group": "Fm-3m", "property": "orbital make-up of the electronic states", "method": {"name": "r²SCAN, with Löwdin's projections of the states", "program": "our DFT code", "known_error": "In our tests on 61 crystals, our DFT code and VASP agreed within 0.05 eV on a centre and 1 point on a share nine times in ten, but another choice of orbitals often changes a share by 10 to 60% of itself, and typically moves a centre by 0.1 eV, or by 0.3 for an early metal's d and 0.7 for a metal's p."}, "notes": ["Our DFT code projects the states on free atoms' orbitals, made orthogonal by Löwdin's method, and our own script averages over energy, so counts and shares are approximate.", "A shell's centre is the mean energy of the middle 80% of its filled states, over all its element's atoms, and its marks are the means around their 10% and 90% points. Its count includes its share of the bonds, so a formally empty shell has one too.", "Energies are from the Fermi level, and states are counted down to −12 eV, or −17 for Mo 4d and Al 3p. A shell may have gaps between its marks, so its centre is a mean and needn't be a level. Weight in a distant band can pull a mark far out, and the centre too.", "Densities of states are of both spins, and are converged to about 5%, except beside narrow peaks and in dips. Those at the Fermi level are averaged over about 0.1 eV, so beside a steep edge they take in its tail.", "The rest of the states lies in shells that aren't named, such as most elements' outer s, or in no orbital, as between the atoms. Most metals' empty p shells aren't projected on, so their neighbours' counts and shares take in part of that weight.", "The remaining notes are on the crystal's structure and ground state.", "r²SCAN can give a metal moments that are too large, or that the real one lacks, and can choose the wrong order.", "r²SCAN's large moments on Mn made several metals' volumes over 5% too large in our tests."], "values": {"filled_shells": {"Mn 3d": {"electrons_per_atom": 5.7, "centre_eV": -2.9, "lower_mark_eV": -4.4, "upper_mark_eV": -0.9}, "Mo 4d": {"electrons_per_atom": 5.4, "centre_eV": -2.79, "lower_mark_eV": -4.9, "upper_mark_eV": -0.9}, "Al 3p": {"electrons_per_atom": 2.7, "centre_eV": -3.34, "lower_mark_eV": -5.7, "upper_mark_eV": -0.9}}, "states_at_the_fermi_level_per_eV_per_atom": 0.41, "mean_states_per_eV_per_atom_in_ranges_from_the_fermi_level": {"−1.5 to 0 eV": 0.65, "−0.3 to 0 eV": 0.49, "0 to 0.3 eV": 0.35, "0 to 1.5 eV": 0.91}, "shares_at_the_fermi_level_percent": {"Mn 3d": 46, "Mo 4d": 27, "Al 3p": 10, "the rest": 17}, "states_at_the_fermi_level_per_eV_per_atom_of_its_element": {"Mn 3d": 0.38, "Mo 4d": 0.44, "Al 3p": 0.17}}, "structure": {"cell": {"a": 6.141}, "sites": [["Mn", "8c", 0.25, 0.25, 0.25], ["Mo", "4a", 0, 0, 0], ["Al", "4b", 0.5, 0.5, 0.5]], "relaxed_in": "r²SCAN", "starting_structure": "a calculated one from the Open Quantum Materials Database"}, "ground_state": {"method": "r²SCAN", "program": "our DFT code", "energy_above_hull_meV_per_atom": 73, "magnetic_order": "ferrimagnetic"}, "notes_on_the_results": {"notes": ["Within 1.5 eV of the Fermi level the density of states, per eV and atom and averaged over about 0.1 eV, is highest (1.41) at +0.90 eV. Within 1.5 eV of the Fermi level it is lowest (0.33) at +0.25 eV."]}, "run_times": {"this_property": ["Our DFT code, r²SCAN single point with density of states (4 atoms, 10×10×10 k-mesh, 19×19×19 k-mesh for the density of states, spin-polarised): 29 s on 4 vCPUs (AMD EPYC)."]}}